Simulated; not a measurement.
{"formula": "Cu2InGaSe4", "space_group": "I-4", "property": "surface energy and band edges", "of": {"face": "(1 0 1)", "terminations": ["Se, with In at 0.69 Å, Se at 1.37 Å and Ga at 1.97 Å beneath it as cut", "Cu, with Se at 0.74 Å beneath it as cut"]}, "method": {"name": "r²SCAN on a slab, with HSE06 for the band edges that are marked so", "program": "dft", "known_error": "In our tests on ten faces, ionisation energies were on average 0.4 eV off in HSE06 and 0.8 in r²SCAN, and up to 1.1 and 1.7 too low (MgO), and seven faces' affinities 0.3 and 0.4 eV off on average, and up to 0.9 and 1.2; the surface energy is untested."}, "notes": ["The cut breaks 8.3 Cu–Se (2.41 to 2.43 Å) and 2.8 In–Se (2.61 Å) bonds per nm², for the two new faces together.", "The slab's two sides differ, so its energy and stress are their means, and any pair of numbers is in the order of the terminations.", "The slab is bare and stoichiometric. A learned potential (PET-OMat) chose its cut and starting positions, from which r²SCAN relaxed it, with its middle held. A reconstruction may have been missed.", "The remaining notes are on the crystal's structure and ground state.", "r²SCAN puts Cu's and Ag's filled d levels too high, so such a compound's gap is typically 0.6 to 1.1 eV too narrow, and can close."], "caution": "Some of these results are doubtful; see the notes after them.", "structure": {"cell": {"a": 5.702, "c": 11.402}, "sites": [["Cu", "2a", 0, 0, 0], ["Cu", "2c", 0, 0.5, 0.25], ["In", "2b", 0, 0, 0.5], ["Ga", "2d", 0, 0.5, 0.75], ["Se", "8g", 0.2337, 0.2356, 0.1309]], "relaxed_in": "r²SCAN", "starting_structure": "a calculated one from the Materials Project", "slab": {"atoms": 32, "thickness_A": 20.4, "surface_cell": {"a": 5.7, "b": 6.98, "gamma": 114.1}}}, "values": {"mean_surface_energy_J_per_m2": 0.45, "ionisation_energy_eV": [5.1, 5.04], "electron_affinity_eV": [4.79, 4.73], "ionisation_energy_hse06_eV": [5.64, 5.6], "electron_affinity_hse06_eV": [4.56, 4.52], "mean_tensile_surface_stress_averaged_over_directions_N_per_m": 0.0, "outer_atoms_move_out_from_slab_middle_A": [{"Se": -0.01}, {"Cu": -1.01}]}, "ground_state": {"method": "r²SCAN", "program": "dft", "energy_above_hull_meV_per_atom": 4, "magnetic_order": "none"}, "notes_on_the_results": {"notes": ["Relaxing moves Cu atoms by up to 1.2 Å, so the values are of a face that has rearranged, and may no longer end as it was cut.", "Another cut of this face gives 0.43 J/m², as the mean of its two sides."]}, "run_times": {"this_property": ["The learned potential PET-OMat, first guess at the structure, which DFT may not use (8 atoms): 11 s on 4 vCPUs (AMD EPYC).", "The learned potential PET-OMat, screening and relaxations of candidate slabs, 4 runs (at most 128 atoms): from 63 s (1 face) to 6.0 min (14 faces) on 16 vCPUs, summing to 9.6 min.", "r²SCAN single point, 26 runs: from 22 s (48 atoms, 3 k-points, cell with vacuum) to 16 min (144 atoms, 20 k-points, cell with vacuum) on 16 vCPUs (AMD EPYC), summing to 74 min.", "r²SCAN single point, 7 runs: from 27 s (8 atoms, 225 k-points) to 55 s (24 atoms, 9 k-points, cell with vacuum) on 4 vCPUs (AMD EPYC), summing to 4.7 min.", "r²SCAN relaxation in a fixed cell, 10 runs (cell with vacuum): from 40 s (24 atoms, 16 k-points, 5 steps) to 9.7 min (96 atoms, 14 k-points, 6 steps) on 16 vCPUs, summing to 25 min.", "r²SCAN relaxation in a fixed cell (144 atoms, 14 k-points, cell with vacuum, 7 steps): 10 min on 32 vCPUs (AMD EPYC).", "r²SCAN single point with band energies, 5 runs (cell with vacuum): from 78 s (32 atoms, 25 k-points, bands at 29 k-points) to 25 min (144 atoms, 20 k-points, bands at 14 k-points) on 16 vCPUs, summing to 36 min.", "r²SCAN single point with band energies, 2 runs (8 atoms, bands at 1 k-point): 11 s (75 k-points) and 12 s (5×5×5 k-mesh) on 4 vCPUs (AMD EPYC).", "HSE06 single point (8 atoms, 75 k-points): 21 s on 16 vCPUs (AMD EPYC).", "HSE06 single point, 4 runs (cell with vacuum): from 8.1 min (24 atoms, 9 k-points) to 42 min (48 atoms, 3 k-points) on 16 vCPUs (AMD EPYC), summing to 68 min.", "Together these used 63 vCPU-hours.", "These runs were for 6 cuts of its faces together."]}}